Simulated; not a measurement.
{"formula": "NaCr5S8", "space_group": "Cm", "property": "a calculation that gave no result", "of": {"calculation": "magnetocrystalline anisotropy", "settings": {"functional": "r2SCAN", "self-consistent": false}}, "method": {"name": "magnetocrystalline anisotropy, for the crystal as relaxed in r²SCAN", "program": "dft"}, "notes": ["The remaining notes are on the crystal's structure and ground state.", "r²SCAN can choose the wrong magnetic order, or give one to a crystal that really has none."], "caution": "The crystal's structure or ground state is in some doubt; see the notes after the results.", "structure": {"cell": {"a": 17.991, "b": 3.474, "c": 8.497, "beta": 106.5}, "sites": [["Na", "2a", 0, 0, 0], ["Cr", "2a", 0.1275, 0, 0.4821], ["Cr", "2a", 0.1778, 0, 0.8485], ["Cr", "2a", 0.4733, 0, 0.5087], ["Cr", "2a", 0.766, 0, 0.1748], ["Cr", "2a", 0.815, 0, 0.5418], ["S", "2a", 0.0485, 0, 0.6628], ["S", "2a", 0.2334, 0, 0.357], ["S", "2a", 0.3034, 0, 0.0262], ["S", "2a", 0.3922, 0, 0.6946], ["S", "2a", 0.5531, 0, 0.3221], ["S", "2a", 0.6394, 0, 0.9976], ["S", "2a", 0.7094, 0, 0.6683], ["S", "2a", 0.8943, 0, 0.3628]], "relaxed_in": "r²SCAN", "starting_structure": "a calculated one, made by putting other elements into a structure from the Materials Project or the Crystallography Open Database and relaxing it with the learned potential PET-OMat"}, "ground_state": {"method": "r²SCAN", "program": "dft", "energy_above_hull_meV_per_atom": 13, "magnetic_order": "ferrimagnetic", "kind_of_order_is_decided_in_this_method": false}, "notes_on_the_results": {"notes": ["The anisotropy is not settled, since the spins' response to spin–orbit coupling comes out unstable. An unstable response may be the method's fault, or the calculated collinear order may be no minimum.", "The remaining notes are on the crystal's structure and ground state.", "The crystal's relaxation moved far from the starting structure.", "The crystal's relaxation began in space group C2/m with 14 atoms in the primitive cell, and didn't keep that symmetry.", "The magnetic order is undecided, since the lowest states are too close to rank with confidence.", "Against the structure on which the magnetic orders were first compared, the lowest one's relaxation strains the crystal by up to 1.3% and shifts atoms by up to 0.51 Å.", "Without a U, the gap in r²SCAN of a compound with moments on an open d shell can be several times too narrow."]}, "run_times": {"this_calculation": ["r²SCAN single point with force-theorem magnetic anisotropy, stopped by an error, 3 runs (14 atoms, 60 k-points, spin-polarised): 35 s to 2.2 min each on 16 vCPUs, summing to 3.9 min."]}}